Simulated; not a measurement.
{"formula": "Rb2IrAgH6", "space_group": "P-3m1", "property": "band gap", "method": {"name": "HSE06, without phonons or spin–orbit coupling, but for the values that name the coupling", "program": "dft", "known_error": "In our tests on nine compounds of Pd, Pt or Ir without moments, none an oxide, fluoride or chloride, HSE06 missed the measured gap by 0.3 eV on average, either way."}, "notes": ["If this gap lies between the filled and the empty d levels of Ir, excitations within that shell can absorb light far below it.", "The change that spin–orbit coupling makes to the gap is from HSE06 made self-consistent with it."], "values": {"band_gap_eV": 4.01, "gap_type": "direct", "valence_top_at": "L", "conduction_bottom_at": "L", "least_direct_gap_eV": 4.01, "band_gap_with_spin_orbit_eV": 3.95, "gap_type_with_spin_orbit": "indirect", "least_direct_gap_with_spin_orbit_eV": 3.99}, "structure": {"cell": {"a": 5.96, "c": 5.358}, "sites": [["Rb", "2d", "1/3", "2/3", 0.2339], ["Ir", "1a", 0, 0, 0], ["Ag", "1b", 0, 0, 0.5], ["H", "6i", 0.1361, 0.8639, 0.8279]], "relaxed_in": "r²SCAN", "starting_structure": "a calculated one from the Alexandria database"}, "ground_state": {"method": "r²SCAN", "program": "dft", "energy_above_hull_meV_per_atom": 14, "band_gap_eV": 3.19, "band_gap_with_spin_orbit_eV": 3.05, "magnetic_order": "none"}, "run_times": {"this_property": ["HSE06 single point (10 atoms, 48 k-points): 8 s on 16 vCPUs (AMD EPYC).", "HSE06 single point with band energies (10 atoms, 3×3×3 k-mesh, bands at 1 k-point): 9 s on 16 vCPUs (AMD EPYC).", "HSE06+SOC single point with band energies (10 atoms, 3×3×3 k-mesh, bands at 1 k-point): 29 s on 16 vCPUs (AMD EPYC).", "Together these used 12 vCPU-minutes."]}}